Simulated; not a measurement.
{"formula": "InAlS3", "space_group": "Cmc2_1", "property": "Bader charges", "method": {"name": "r²SCAN+rVV10, with Bader's analysis of the density", "program": "our DFT code", "known_error": "In our tests on over 100 crystals, our DFT code's and VASP's mean charges of an element differed by 0.01 e in the median, and by about 0.3 e at most, in perchlorates, where our DFT code's match a calculation with all the electrons."}, "notes": ["Sites are numbered by element in the order of the structure's list, and are given only where an element's atoms differ by 0.05 e or more.", "A Bader charge is not an oxidation state: in a salt it's usually smaller, and in an alloy it also counts how the atoms share the space.", "Our own script averages the atoms' charges, and gives any maximum of the density on a bond between two like atoms of a non-metal or metalloid to those atoms.", "The remaining notes are on the crystal's structure and ground state.", "The gap in r²SCAN+rVV10 is typically 20 to 30% too narrow, by our tests."], "caution": "The crystal's structure or ground state is in some doubt; see the notes after the results.", "structure": {"cell": {"a": 3.756, "b": 18.111, "c": 6.151}, "sites": [["In", "4a", 0, 0.1163, 0], ["Al", "4a", 0, 0.3294, 0.0484], ["S", "4a", 0, 0.1085, 0.3883], ["S", "4a", 0, 0.2328, 0.7684], ["S", "4a", 0, 0.4346, 0.2968]], "relaxed_in": "r²SCAN+rVV10", "starting_structure": "a calculated one from the Alexandria database"}, "values": {"mean_charges_e": {"In": 1.34, "Al": 2.33, "S": -1.22}, "charges_of_unlike_sites_e": {"S1": -1.23, "S2": -1.4, "S3": -1.04}, "mean_basin_volumes_Å3": {"In": 17.6, "Al": 5.1, "S": 27.3}}, "ground_state": {"method": "r²SCAN+rVV10", "program": "our DFT code", "energy_above_hull_meV_per_atom": 77, "magnetic_order": "none"}, "notes_on_the_results": {"notes": ["The remaining notes are on the crystal's structure and ground state.", "Another structure of this formula, one from the Materials Project in space group P6_1, lies 73 meV per atom below the crystal."]}, "run_times": {"this_property": ["Our DFT code, r²SCAN+rVV10 single point with Bader charges (10 atoms, 200 k-points): 28 s on 4 vCPUs (AMD EPYC)."]}}